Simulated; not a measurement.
{"formula": "La2CuO4", "space_group": "I4/mmm", "property": "quasiparticle band gap", "method": {"name": "G₀W₀ from r²SCAN, without phonons or spin–orbit coupling", "program": "VASP 6.6.1", "known_error": "In our tests on 16 magnetic insulators of 3d metals, G₀W₀ from r²SCAN missed the measured gap, mostly an optical one, by 0.35 eV on average and by 1.1 at worst, and was usually too narrow."}, "notes": ["VASP gives the quasiparticle levels, in the ground state's magnetic order, and our own scripts extrapolate them in k-points and basis and interpolate them between k-points.", "The remaining notes are on the crystal's structure and ground state.", "A measured crystal that otherwise matches it is reported with a distortion to a lower symmetry, which the calculated one lacks.", "r²SCAN can choose the wrong magnetic order, or give one to a crystal that really has none."], "caution": "The crystal's structure or ground state is in some doubt; see the notes after the results.", "values": {"band_gap_eV": null, "numerical_error_eV": 0.36}, "structure": {"cell": {"a": 3.783, "c": 13.182}, "sites": [["La", "4e", 0, 0, 0.3613], ["Cu", "2a", 0, 0, 0], ["O", "4c", 0, 0.5, 0], ["O", "4e", 0, 0, 0.1847]], "relaxed_in": "r²SCAN", "starting_structure": "a calculated one from the Materials Project"}, "ground_state": {"method": "r²SCAN", "program": "our DFT code", "energy_above_hull_meV_per_atom": 29, "band_gap_eV": 0.86, "magnetic_order": "antiferromagnetic"}, "notes_on_the_results": {"notes": ["The gap is roughly 1.7 eV, but its numerical error is too large for it to be given as a value.", "By their charge within the atoms' spheres, at the nearest k-points that were calculated, the states at the top are 48% Cu d and 37% O p, and those at the bottom 64% Cu d and 19% O p. In these runs r²SCAN's own gap is 0.91 eV. The electrons' permittivity ε∞, in the RPA on r²SCAN's orbitals, is 6.0 on the finest mesh, and 7.1 on the one before. The quasiparticles' weights Z are 0.68 at the top and 0.66 at the bottom.", "Convergence: meshes of 8 and 15 k-points, with the screening and the empty bands cut off at 100 eV, put the two edge states 2.25 eV apart. Extrapolating the mesh changes that by −0.15 eV, and extrapolating the basis by −0.41 eV. These steps are numerical, and only their sum is G₀W₀'s gap. The basis's effect was found on a coarse mesh, with cutoffs of up to 310 eV, and carried to these states by a fit on their orbitals. The gap's numerical error is about ±0.36 eV, mostly from the k-mesh.", "The remaining notes are on the crystal's structure and ground state.", "The crystal lies 29 meV per atom above another structure of this formula, one from the Materials Project in space group I4/mmm too but with its atoms arranged differently.", "Without a U, the gap in r²SCAN of a compound with moments on an open d shell can be several times too narrow."]}, "run_times": {"this_property": ["Our DFT code, r²SCAN single point with band energies (14 atoms, 200 k-points, bands at 3 k-points, spin-polarised): 7 s on 16 vCPUs (AMD EPYC)."]}}